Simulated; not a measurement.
{"formula": "GeSi2Se6", "space_group": "C2/c", "property": "band gap under pressure", "method": {"name": "r²SCAN+rVV10, from cells of slightly less and more volume with the shape and atoms relaxed, at 0 K", "program": "dft", "known_error": "In our tests of r²SCAN on nine mostly stiff crystals without moments, the gap's dE/d ln V was on average 1.0 eV from the measured one and its dE/dP 7 meV per GPa, though a soft crystal's error per GPa can be many times that."}, "notes": ["The remaining notes are on the crystal's structure and ground state.", "The gap in r²SCAN+rVV10 is typically 20 to 30% too narrow, by our tests."], "caution": "Some of these results are doubtful; see the notes after them.", "values": {"gap_slope_with_pressure_meV_per_GPa": 24.5, "gap_slope_with_log_volume_eV": -0.64, "least_direct_gap_slope_with_log_volume_eV": -0.64, "hydrostatic_bulk_modulus_GPa": 26.3}, "structure": {"cell": {"a": 13.067, "b": 13.271, "c": 6.034, "beta": 116.63}, "sites": [["Ge", "4e", 0, 0.2022, 0.25], ["Si", "8f", 0.2113, 0.4179, 0.3449], ["Se", "8f", 0.1038, 0.0911, 0.5918], ["Se", "8f", 0.1214, 0.2808, 0.1062], ["Se", "8f", 0.1524, 0.4294, 0.646]], "relaxed_in": "r²SCAN+rVV10", "starting_structure": "a calculated one from the Alexandria database"}, "ground_state": {"method": "r²SCAN+rVV10", "program": "dft", "energy_above_hull_meV_per_atom": 54, "band_gap_eV": 1.5, "magnetic_order": "none"}, "notes_on_the_results": {"notes": ["With 2% less and more volume (steps of 0.02 in ln V), and the shape and atoms relaxed, the pressure changes by +0.55 and −0.50 GPa, which is a bulk modulus of 26.3 GPa. Each 1% of volume changes a by 0.25%, b by 0.41% and c by 0.40%, and the angles too.", "The r²SCAN+rVV10 gap changes by +11 meV when squeezed and by −15 meV when stretched, so dE/d ln V is −0.64 eV and dE/dP is 24.5 meV per GPa.", "The gap stays direct, so the least direct gap has nearly the same slope.", "A slope of under 1 eV in the volume is within the method's error, so even its sign is unsure."]}, "run_times": {"this_property": ["r²SCAN+rVV10 relaxation in a fixed cell, 9 runs (18 atoms, 90 k-points): from 13 s (1 step) to 52 s (6 steps) on 16 vCPUs (AMD EPYC), summing to 4.9 min.", "r²SCAN+rVV10 single point with band energies, 3 runs (18 atoms, 24 k-points): from 13 s (bands at 52 k-points) to 15 s (bands at 51 k-points) on 16 vCPUs (AMD EPYC), summing to 42 s.", "Together these used 90 vCPU-minutes."]}}